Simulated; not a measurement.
{"formula": "Na3BN2", "space_group": "P2_1/c", "property": "relaxed structure and formation energy", "method": {"name": "r²SCAN", "program": "our DFT code", "known_error": "On compounds other than oxides and halides in our tests, it missed measured formation enthalpies by 0.06 eV per atom and volumes by 1.6% on average. Its competing phases and elements may have used any of our builds. Put on one zero, their energies agreed within 0.13 meV per atom in nine of ten, but about one magnetic run in fifty ended in another state."}, "notes": ["A learned potential took the relaxation's first steps, and DFT finished it. No distortion of lower symmetry was looked for, except any that an order of spins or orbitals brings, so the crystal may be unstable against one.", "The hull is built from a list of measured and predicted phases of these elements, in the same method. Most of those were relaxed by a learned potential and then loosely by DFT, which in a few left the potential's cell as it was.", "A label such as Na1 counts that element's sites, in the structure's order.", "The formation energy is relative to bcc Na, α-rhombohedral B and N₂ molecules.", "The gap in r²SCAN is typically 20 to 30% too narrow, by our tests."], "structure": {"cell": {"a": 5.679, "b": 7.887, "c": 7.819, "beta": 111.3}, "sites": [["Na", "4e", 0.24, 0.0206, 0.378], ["Na", "4e", 0.2513, 0.032, 0.9917], ["Na", "4e", 0.258, 0.7084, 0.1865], ["B", "4e", 0.2141, 0.178, 0.6764], ["N", "4e", 0.0097, 0.2204, 0.1296], ["N", "4e", 0.4173, 0.075, 0.7236]], "relaxed_in": "r²SCAN", "before_relaxation": {"source": "a measured one from the Crystallography Open Database", "space_group": "P2_1/c", "cell": {"a": 5.717, "b": 7.931, "c": 7.883, "beta": 111.32}, "sites": [["Na", "4e", 0.2413, 0.0218, 0.3778], ["Na", "4e", 0.2511, 0.0313, 0.9921], ["Na", "4e", 0.2576, 0.708, 0.1869], ["B", "4e", 0.2133, 0.1774, 0.676], ["N", "4e", 0.012, 0.2206, 0.1303], ["N", "4e", 0.4158, 0.0763, 0.7241]]}}, "values": {"formation_energy_eV_per_atom": -0.646, "energy_above_hull_meV_per_atom": 0, "cohesive_energy_eV_per_atom": 3.81, "band_gap_eV": 2.2, "gap_is_direct": false, "least_direct_gap_eV": 2.35, "density_g_per_cm3": 2.19, "volume_Å3_per_atom": 13.59, "magnetic_order": "none", "dimensions_of_bonding": 3, "is_polar": false, "nearest_neighbours_Å": {"B–N": 1.35, "Na–N": 2.39}, "neighbours": {"Na1": "4 N (2 at 2.47, 1 at 2.55 and 1 at 2.75 Å) and 1 B at 2.69 Å [1 more B at 2.83 Å]", "Na2": "4 N at 2.46 to 2.61 Å [NaN₄, with angles of 98 to 133°]", "Na3": "4 N (1 at 2.39, 1 at 2.42 and 2 at 2.45 Å) [NaN₄ tetrahedron, angles 105 to 114°]", "B": "2 N at 1.35 Å (179° apart)", "N1": "1 B at 1.35 Å and 6 Na at 2.45 to 2.75 Å", "N2": "1 B at 1.35 Å and 6 Na at 2.39 to 2.61 Å"}, "shortest_distances_of_other_pairs_Å": {"Na–B": 2.66, "Na–Na": 2.83}, "lowest_mixture_of_other_formulas": [{"formula": "Na", "share_of_atoms": 0.417}, {"formula": "BN", "space_group": "P6_3/mmc", "share_of_atoms": 0.333, "formation_energy_eV_per_atom": -1.379, "structure_is_from": "the Materials Project"}, {"formula": "NaN2", "space_group": "P4/mmm", "share_of_atoms": 0.25, "formation_energy_eV_per_atom": -0.142, "structure_is_from": "OQMD"}], "energy_above_that_mixture_meV_per_atom": -151}, "measured": ["Measured at an unlisted temperature: a = 5.717 Å, b = 7.931 Å, c = 7.883 Å and β = 111.32° (Journal of the Less-Common Metals 162, 17, 1990; COD 1511245). The relaxed volume is 2.0% smaller. In the measured cell, the relaxed fractional coordinates put every atom within 0.02 Å of its measured place.", "Measured: density 2.15 g/cm³ (monoclinic, X-ray density from lattice parameters).", "Measured: density 2.1 g/cm³ (monoclinic).", "Measured: volume 13.87 Å³/atom (diffraction)."], "notes_on_the_results": {"notes": ["Through their 4 N, Na1 and Na3 each share edges with 4 Na, and corners with 12 Na (Na–N–Na 77 to 155°). Through its 4 N, Na2 shares edges with 5 Na, and corners with 10 Na (Na–N–Na 82 to 149°). That count leaves out B.", "Only estimates put some other structures of this formula higher, so one may still be lower. They rest on stored DFT results in ABINIT's r²SCAN and our DFT code's r²SCAN+rVV10, shifted by a fit to the scale of our DFT code's r²SCAN. Only the shift depends on structures that a learned potential relaxed. The nearest are in space groups I4_1/amd and P4_2/mnm, and are estimated to lie about 15 and 25 meV per atom higher.", "The relaxed crystal is itself among the listed phases, one from the Materials Project, and the Materials Project or the COD lists a sample in its space group.", "No moments survive from a start with parallel spins.", "The band gap is indirect, from the zone-boundary point k = (0.5, 0, 0) to Γ. The least direct gap lies at Γ. Here k is in the reciprocal axes of the conventional cell."]}, "run_times": {"relaxation_and_ground_state": ["Our DFT code, r²SCAN single point, 2 runs (24 atoms): 8 s (36 k-points, spin-polarised) and 9 s (120 k-points) on 16 vCPUs (AMD EPYC).", "Our DFT code, r²SCAN relaxation (24 atoms, 36 k-points, 5 steps): 8 s on 16 vCPUs (AMD EPYC).", "Our DFT code, r²SCAN single point with band energies, 2 runs (24 atoms, 36 k-points): 7 s (bands at 21 k-points) and 11 s (bands at 93 k-points) on 16 vCPUs (AMD EPYC).", "Together these used 11 vCPU-minutes."]}}